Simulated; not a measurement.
{"formula": "La6Ni2Ru", "space_group": "P2_1/c", "property": "orbital make-up of the electronic states", "method": {"name": "r²SCAN, with Löwdin's projections of the states", "program": "our DFT code", "known_error": "In our tests on 61 crystals, our DFT code and VASP agreed within 0.05 eV on a centre and 1 point on a share nine times in ten, but another choice of orbitals often changes a share by 10 to 60% of itself, and typically moves a centre by 0.1 eV, or by 0.3 for an early metal's d and 0.7 for a metal's p."}, "notes": ["Our DFT code projects the states on free atoms' orbitals, made orthogonal by Löwdin's method, and our own script averages over energy, so counts and shares are approximate.", "A shell's centre is the mean energy of the middle 80% of its filled states, over all its element's atoms, and its marks are the means around their 10% and 90% points. Its count includes its share of the bonds, so a formally empty shell has one too.", "Energies are from the Fermi level, and states are counted down to −12 eV, or −17 for La 5d. A shell may have gaps between its marks, so its centre is a mean and needn't be a level. Weight in a distant band can pull a mark far out, and the centre too.", "Densities of states are of both spins, and are converged to about 5%, except beside narrow peaks and in dips. Those at the Fermi level are averaged over about 0.1 eV, so beside a steep edge they take in its tail.", "The rest of the states lies in shells that aren't named, such as most elements' outer s, or in no orbital, as between the atoms. Most metals' empty p shells aren't projected on, so their neighbours' counts and shares take in part of that weight.", "The d shell of La is wide enough to take in part of the neighbours' states, so its weight in the filled states and at the Fermi level can be too high.", "The f shell of La is empty in the free atom, so its count is mixed in from other states, and its weight in the filled states and at the Fermi level depends much on the projection."], "structure": {"cell": {"a": 6.842, "b": 7.335, "c": 12.278, "beta": 119.82}, "sites": [["La", "4e", 0.0822, 0.0688, 0.2458], ["La", "4e", 0.2647, 0.6819, 0.0863], ["La", "4e", 0.3967, 0.1817, 0.0715], ["Ni", "4e", 0.3294, 0.1055, 0.7827], ["Ru", "2a", 0, 0, 0]], "relaxed_in": "r²SCAN", "starting_structure": "a calculated one from the Alexandria database"}, "values": {"filled_shells": {"La 5d": {"electrons_per_atom": 2.2, "centre_eV": -1.56, "lower_mark_eV": -2.9, "upper_mark_eV": -0.2}, "La 4f": {"electrons_per_atom": 0.2, "centre_eV": -1.53, "lower_mark_eV": -2.7, "upper_mark_eV": -0.2}, "Ni 3d": {"electrons_per_atom": 8.9, "centre_eV": -1.9, "lower_mark_eV": -2.3, "upper_mark_eV": -1.5}, "Ru 4d": {"electrons_per_atom": 7.4, "centre_eV": -2.29, "lower_mark_eV": -2.8, "upper_mark_eV": -1.5}}, "states_at_the_fermi_level_per_eV_per_atom": 0.96, "mean_states_per_eV_per_atom_in_ranges_from_the_fermi_level": {"−1.5 to 0 eV": 0.75, "−0.3 to 0 eV": 1.03, "0 to 0.3 eV": 0.92, "0 to 1.5 eV": 1.31}, "shares_at_the_fermi_level_percent": {"La 5d": 69, "La 4f": 6, "Ni 3d": 6, "Ru 4d": 3, "the rest": 16}, "states_at_the_fermi_level_per_eV_per_atom_of_its_element": {"La 5d": 1.0, "La 4f": 0.092, "Ni 3d": 0.24, "Ru 4d": 0.27}}, "ground_state": {"method": "r²SCAN", "program": "our DFT code", "energy_above_hull_meV_per_atom": 51, "magnetic_order": "none"}, "notes_on_the_results": {"notes": ["Within 1.5 eV of the Fermi level the density of states, per eV and atom and averaged over about 0.1 eV, is highest (1.71) at +1.35 eV. Within 1.5 eV of the Fermi level it is lowest (0.36) at −1.40 eV."]}, "run_times": {"this_property": ["Our DFT code, r²SCAN single point with density of states (18 atoms, 100 k-points, 630-point k-mesh for the density of states): 1.8 min on 16 vCPUs (AMD EPYC)."]}}